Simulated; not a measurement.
{"formula": "Zr2Ni6Zn", "space_group": "P-3m1", "property": "relaxed structure and formation energy", "method": {"name": "r²SCAN", "program": "dft", "known_error": "On alloys and other crystals with few anions or none in our tests, it missed measured formation enthalpies by 0.05 eV per atom and volumes by 1.5% on average. Its competing phases and elements may have used any of our builds. Put on one zero, their energies agreed within 0.13 meV per atom in nine of ten, but about one magnetic run in fifty ended in another state."}, "notes": ["A learned potential took the relaxation's first steps, and DFT finished it. No distortion of lower symmetry was looked for, except any that an order of spins or orbitals brings, so the crystal may be unstable against one.", "The hull is built from a list of measured and predicted phases of these elements, in the same method. Most of those were relaxed by a learned potential and then loosely by DFT, which in a few left the potential's cell as it was.", "In our tests the cohesive energies of 22 transition metals missed by 0.4 eV per atom on average, and a compound carries its elements' errors in proportion.", "The states at the Fermi level are averaged over about 0.1 eV.", "The formation energy is relative to ω-Zr (lower in r²SCAN than its usual form), ferromagnetic fcc Ni and hcp Zn.", "Our list of phases has no other structure of this formula, so none was compared."], "values": {"formation_energy_eV_per_atom": -0.333, "energy_above_hull_meV_per_atom": 92, "cohesive_energy_eV_per_atom": 4.86, "band_gap_eV": 0.0, "states_at_fermi_level_per_eV_per_atom": 0.57, "unenhanced_sommerfeld_coefficient_mJ_per_K2_per_mol_of_atoms": 1.34, "density_g_per_cm3": 8.36, "volume_Å3_per_atom": 13.24, "magnetic_order": "none", "dimensions_of_bonding": 3, "is_polar": false, "nearest_neighbours_Å": {"Ni–Zn": 2.35, "Zr–Ni": 2.68}, "neighbours": {"Zr": "12 Ni (6 at 2.68, 3 at 3.00 and 3 at 3.07 Å), 3 Zn at 3.04 Å and 3 Zr at 3.40 Å", "Ni": "1 Zn at 2.35 Å, 6 Ni (4 at 2.39 and 2 at 2.66 Å) and 4 Zr (2 at 2.68, 1 at 3.00 and 1 at 3.07 Å)", "Zn": "6 Ni at 2.35 Å and 6 Zr at 3.04 Å [icosahedron]"}, "lowest_mixture_of_other_formulas": [{"formula": "ZrNi3", "space_group": "P6_3/mmc", "share_of_atoms": 0.444, "formation_energy_eV_per_atom": -0.441, "structure_is_from": "the Materials Project"}, {"formula": "ZrNi4Zn", "space_group": "F-43m", "share_of_atoms": 0.333, "formation_energy_eV_per_atom": -0.399, "structure_is_from": "the Materials Project"}, {"formula": "ZrNi2Zn", "space_group": "P6_3/mmc", "share_of_atoms": 0.222, "formation_energy_eV_per_atom": -0.432, "structure_is_by_analogy": true}], "energy_above_that_mixture_meV_per_atom": 92}, "structure": {"cell": {"a": 5.044, "c": 5.406}, "sites": [["Zr", "2d", "1/3", "2/3", 0.1631], ["Ni", "6i", 0.1757, 0.8243, 0.6698], ["Zn", "1a", 0, 0, 0]], "relaxed_in": "r²SCAN", "before_relaxation": {"source": "a calculated one from the Alexandria database", "space_group": "P-3m1", "cell": {"a": 5.108, "c": 5.443}, "sites": [["Zr", "2d", "1/3", "2/3", 0.1594], ["Ni", "6i", 0.1763, 0.8237, 0.6702], ["Zn", "1a", 0, 0, 0]]}}, "notes_on_the_results": {"notes": ["No lower state came from starting with parallel spins."]}, "run_times": {"relaxation_and_ground_state": ["The learned potential PET-OMat, first guess at the structure, which DFT may not use (9 atoms): 13 s on 4 vCPUs (AMD EPYC).", "r²SCAN single point, 5 runs (9 atoms): from 8 s (336 k-points, light settings) to 18 s (900 k-points) on 4 vCPUs (Intel Xeon), summing to 68 s.", "r²SCAN relaxation (9 atoms, 448 k-points, 6 steps): 15 s on 16 vCPUs (Intel Xeon).", "r²SCAN single point with band energies (9 atoms, 486 k-points, bands at 195 k-points): 15 s on 16 vCPUs (Intel Xeon).", "Together these used 13 vCPU-minutes."]}}